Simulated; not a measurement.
{"formula": "In2CrTe4", "space_group": "P-3m1", "property": "plasma frequency and Fermi velocity", "method": {"name": "r²SCAN+rVV10", "program": "The DFT code and BoltzTraP2 26.3.1", "known_error": "In our tests on 28 metals, its plasma frequencies missed the measured ones by 13% in the median and were mostly too high, most of all in the magnets Fe and FeSn, at 1.7 and 2.6 times the measured."}, "notes": ["BoltzTraP2 interpolated the bands from 303 irreducible k-points. The sums over the Fermi surface are at 300 K, without spin–orbit coupling. The plasma frequency is Drude's, unscreened. All electrons are taken to have one mean free path λ, which isn't calculated. Correlations that make electrons heavier are left out.", "These are the figures of the magnetic order that is given, and can change much with that order.", "The remaining notes are on the crystal's structure and ground state.", "r²SCAN+rVV10 can give a metal moments that are too large, or that the real one lacks, and can choose the wrong order."], "caution": "The crystal's structure or ground state is in some doubt; see the notes after the results.", "structure": {"cell": {"a": 4.301, "c": 14.388}, "sites": [["In", "2d", "1/3", "2/3", 0.2885], ["Cr", "1a", 0, 0, 0], ["Te", "2d", "1/3", "2/3", 0.096], ["Te", "2d", "1/3", "2/3", 0.6159]], "relaxed_in": "r²SCAN+rVV10", "starting_structure": "a calculated one, made by putting other elements into a structure from the Materials Project or the Crystallography Open Database and relaxing it with the learned potential PET-OMat"}, "values": {"plasma_frequency_eV": 1.48, "rms_fermi_velocity_1e5_m_per_s": 3.0, "resistivity_times_mean_free_path_1e-16_ohm_m2": 69.8, "lowest_plasma_frequency_eV": 1.1, "highest_plasma_frequency_eV": 1.64, "resistivity_times_mean_free_path_along_best_axis_1e-16_ohm_m2": 56.8, "resistivity_times_mean_free_path_along_worst_axis_1e-16_ohm_m2": 128, "spin_polarisation_of_current_percent": 61}, "ground_state": {"method": "r²SCAN+rVV10", "program": "dft", "energy_above_hull_meV_per_atom": 38, "magnetic_order": "ferromagnetic", "kind_of_order_is_decided_in_this_method": false}, "notes_on_the_results": {"notes": ["The plasma frequency is 1.64 eV in the ab plane and 1.10 along c, with a root mean square of 1.48.", "The resistivity times λ is 56.8 × 10⁻¹⁶ Ω m² in the ab plane and 128 along c, with a harmonic mean of 69.8.", "The mean plasma frequency is 1.33 eV for the majority spin and 0.65 eV for the minority spin, which add in squares. In these sums the two spins have 0.25 and 0.05 states per eV and atom, with root-mean-square velocities of 2.97 and 3.16 × 10⁵ m/s. With one relaxation time, the current's spin polarisation is 61%, in favour of the majority spin.", "The remaining notes are on the crystal's structure and ground state.", "The magnetic order is undecided, since the lowest states are too close to rank with confidence."]}, "run_times": {"this_property": ["r²SCAN+rVV10 single point with band energies, 5 runs (7 atoms, 576 k-points, spin-polarised): from 15 s (bands at 54 k-points) to 37 s (bands at 320 k-points) on 16 vCPUs (AMD EPYC), summing to 2.1 min.", "BoltzTraP2, band interpolation and Boltzmann transport, 3 runs (7 atoms): from 2 s (3 bands, 54 irreducible k-points) to 3 s (4 bands, 303 irreducible k-points) on 4 vCPUs (AMD EPYC), summing to 8 s.", "Together these used 34 vCPU-minutes."]}}